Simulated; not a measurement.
{"formula": "BAsO3", "space_group": "P2_1/c", "property": "lattice thermal conductivity", "of": {"temperature_K": 300}, "method": {"name": "the phonons' Boltzmann equation with three-phonon, four-phonon and isotope scattering, and wave-like tunnelling between branches, on forces from r²SCAN+rVV10", "program": "The DFT code, phono3py 4.13 and FourPhonon 1.3, with our own scripts for the force constants", "known_error": "In our test of r²SCAN+rVV10 near 300 K on 14 crystals of layers or chains, and none of molecules, it was typically a factor of 1.4 from the measured value, and mostly too high."}, "notes": ["The crystal is taken as perfectly ordered, and any mixing of its elements on one kind of site, as in a solid solution, would usually lower the conductivity, and greatly if their masses differ widely.", "The conductivity is a mean over directions, for the perfect lattice as it is at 0 K, whether or not that survives to this temperature.", "The force constants were fitted to the forces in 70 randomly displaced supercells, with Born charges found by perturbation theory with r²SCAN.", "Across weak bonds the value is the least sure: in three layered crystals, other random supercells moved it by 11 to 24%, and the ratio of the best direction to the worst by up to 37%.", "The strongest bonds set the cubic forces' share, which says little of a loosely held atom.", "The carriers' medians are weighted by the heat that each mode carries, and that of the free path needn't be the product of the other two. These medians follow whichever modes still carry the heat, so more scattering can raise them.", "Branches are counted from the lowest at each wavevector.", "The phonons' mesh has 315 wavevectors, and a listed mode's share of the heat is that of all its equivalent wavevectors together. The modes nearest Γ also stand for the longer waves that the mesh misses, so their shares, and those of the lowest frequencies, depend on the mesh. The four-phonon rates are sampled at random, so the lifetime and share of a mode that is scattered mostly that way can be far off.", "Tunnelling between branches is in the conductivity, and is left out of the shares of the heat and of the medians.", "An element's sites are numbered in the order in which the structure lists them.", "Wavevectors q are in the reciprocal axes of the conventional cell.", "The remaining notes are on the crystal's structure and ground state.", "The gap in r²SCAN+rVV10 is typically 20 to 30% too narrow, by our tests."], "values": {"conductivity_W_per_m_K": 1.9, "conductivity_by_axis_W_per_m_K": {"a": 1.7, "b": 1.9, "c": 2.3}, "principal_conductivities_W_per_m_K": [1.4, 1.9, 2.3], "isotopically_pure_conductivity_W_per_m_K": 1.9, "conductivity_in_100_nm_grains_W_per_m_K": 1.6, "conductivity_by_axis_within_one_100_nm_grain_W_per_m_K": {"a": 1.4, "b": 1.6, "c": 1.9}, "frequency_below_which_heat_is_carried_in_100_nm_grains_cm-1": {"50%": 53, "90%": 318}, "percent_of_heat_by_the_lowest_three_branches_in_100_nm_grains": 65, "lattice_thermal_diffusivity_mm2_per_s": 0.91, "isochoric_heat_capacity_MJ_per_m3_K": 2.09, "heat_carriers": {"median_free_path_nm": 15, "median_speed_km_per_s": 2.1, "median_lifetime_ps": 5.9, "percent_of_heat_capacity_that_carries_half_the_heat": 0.99}, "frequency_below_which_heat_is_carried_cm-1": {"50%": 44, "90%": 278}, "percent_of_heat_by_frequency_cm-1": {"0 to 50": 54, "50 to 100": 24, "100 to 150": 4, "150 to 200": 4, "200 to 250": 3, "250 to 300": 2, "300 to 350": 3, "350 to 400": 0, "400 to 450": 0, "450 to 500": 1, "over 500": 5}, "percent_of_heat_by_branch": {"1": 26, "2": 25, "3": 21, "4": 3, "5": 2, "6": 1, "7 to 60": 22}, "modes_that_carry_the_most_heat": [{"branch": 3, "at": "q = (0, 1/9, 0)", "equivalent_wavevectors": 2, "frequency_cm-1": 28, "speed_km_per_s": 3.6, "lifetime_ps": 19, "percent_of_heat": 2.7}, {"branch": 1, "at": "q = (1/7, 1/9, 0)", "equivalent_wavevectors": 4, "frequency_cm-1": 27, "speed_km_per_s": 3.0, "lifetime_ps": 15, "percent_of_heat": 2.6}, {"branch": 2, "at": "q = (1/7, 0, 0)", "equivalent_wavevectors": 2, "frequency_cm-1": 19, "speed_km_per_s": 2.4, "lifetime_ps": 42, "percent_of_heat": 2.5}, {"branch": 2, "at": "q = (0, 0, 1/5)", "equivalent_wavevectors": 2, "frequency_cm-1": 29, "speed_km_per_s": 3.4, "lifetime_ps": 17, "percent_of_heat": 2.4}, {"branch": 2, "at": "q = (0, 1/9, 0)", "equivalent_wavevectors": 2, "frequency_cm-1": 26, "speed_km_per_s": 3.3, "lifetime_ps": 19, "percent_of_heat": 2.4}, {"branch": 2, "at": "q = (0, 1/9, 1/5)", "equivalent_wavevectors": 4, "frequency_cm-1": 26, "speed_km_per_s": 2.7, "lifetime_ps": 15, "percent_of_heat": 2.2}, {"branch": 3, "at": "q = (1/7, 1/9, 0)", "equivalent_wavevectors": 4, "frequency_cm-1": 34, "speed_km_per_s": 3.1, "lifetime_ps": 11, "percent_of_heat": 2.1}, {"branch": 2, "at": "q = (1/7, 0, −1/5)", "equivalent_wavevectors": 2, "frequency_cm-1": 32, "speed_km_per_s": 3.4, "lifetime_ps": 15, "percent_of_heat": 2.1}], "heat_capacity_weighted_anharmonic_linewidth_percent_of_frequency": 2.5, "cubic_forces_at_classical_thermal_displacements_percent_of_harmonic": 13, "four_phonon_percent_of_heat_carrying_phonons_scattering": 21, "tunnelling_percent_of_conductivity": 12}, "structure": {"cell": {"a": 6.453, "b": 4.891, "c": 8.257, "beta": 106.56}, "sites": [["B", "4e", 0.2085, 0.2431, 0.1276], ["As", "4e", 0.234, 0.6528, 0.3826], ["O", "4e", 0.0536, 0.0861, 0.1684], ["O", "4e", 0.2723, 0.4954, 0.1972], ["O", "4e", 0.31, 0.151, 0.0133]], "relaxed_in": "r²SCAN+rVV10", "starting_structure": "a calculated one from the Open Quantum Materials Database"}, "ground_state": {"method": "r²SCAN+rVV10", "program": "dft", "energy_above_hull_meV_per_atom": 44, "magnetic_order": "none"}, "notes_on_the_results": {"notes": ["The direction of the lowest principal value lies 15° from the normal to b and c.", "The conductivity would be 29% higher without four-phonon scattering, and unchanged in the relaxation-time approximation.", "Our own correction for the longest sound waves, which phono3py's mesh samples poorly, gives 14% of the conductivity.", "The grains' walls are taken to scatter every phonon. The conductivity in grains includes 0.23 W/(m K) of tunnelling, which was calculated again with the walls' scattering added to the modes' widths. The values by axis within one grain include tunnelling.", "Tunnelling isn't calculated again for the mean values without four-phonon scattering and with one isotope of each element, but is held at 0.23 W/(m K).", "By the fitted force constants, the lowest optical mode at Γ is 81 cm⁻¹, with 53% of its kinetic energy on As and 44% on O (18% on O3 and 16% on O2); and the lowest mode of the waves that double the cell, at q = (1/2, 0, 0), is 35 cm⁻¹, moving the atoms mostly along b, with 55% of its kinetic energy on As and 37% on O (15% on O1 and 11% on O2). Under 40 cm⁻¹ the fit can be off by tens of cm⁻¹, and can hide a weak instability. A mode can be low because its atoms are heavy, so these shares needn't show which atom is held most loosely.", "A separate calculation of its harmonic spectrum, by frozen waves, found no imaginary mode at its own wavevectors."]}, "run_times": {"this_property": ["Drawing of randomly displaced supercells: 2 s on 4 vCPUs (AMD EPYC).", "r²SCAN+rVV10 single point, 72 runs: from 6 s (60 atoms, 4 k-points) to 26 s (100 atoms, 2×2×2 k-mesh) on 16 vCPUs (AMD EPYC), summing to 12 min.", "r²SCAN+rVV10 single point, 2 runs (60 atoms, 3 k-points): 14 to 15 s each on 4 vCPUs (AMD EPYC).", "r²SCAN DFPT permittivity and Born charges with their ground state (20 atoms, 36 k-points, further k-points of its own for the field's response): 13 s on 16 vCPUs (AMD EPYC).", "phono3py and FourPhonon, phonon Boltzmann transport with three-phonon scattering and randomly sampled four-phonon processes, after a fit of force constants to given forces (20 atoms, 315 three-phonon q-points): 6.7 min on 16 vCPUs (AMD EPYC).", "Together these used 5.1 vCPU-hours."]}}